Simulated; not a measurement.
{"formula": "Nb3AlC", "space_group": "Cmcm", "property": "electric field gradients and quadrupole couplings", "method": {"name": "r²SCAN", "program": "dft", "known_error": "In our tests on 74 crystals, 83 quadrupole couplings of various elements lay typically 10% from the measured ones, and within 25% four times in five, though small ones can be far off."}, "notes": ["The gradients are for atoms at rest. Vzz is the tensor's principal value of largest size. A coupling is the size of eQVzz/h, for the isotope's tabulated quadrupole moment Q (Stone, IAEA, INDC(NDS)-0833, 2021). A site's number counts its element's sites in the structure's order."], "caution": "Some of these results are doubtful; see the notes after them.", "values": {"sites": {"Nb1": {"Vzz_1e21_V_per_m2": 13.1, "asymmetry": 0.83, "isotope": "93Nb", "quadrupole_coupling_size_MHz": 102, "highest_NQR_line_MHz": 16.0}, "Nb2": {"Vzz_1e21_V_per_m2": 6.36, "asymmetry": 0.04, "isotope": "93Nb", "quadrupole_coupling_size_MHz": 49.2, "highest_NQR_line_MHz": 8.2}, "Al": {"Vzz_1e21_V_per_m2": -1.66, "asymmetry": 0.91, "Vzz_axis": "along c", "isotope": "27Al", "quadrupole_coupling_size_MHz": 5.87, "highest_NQR_line_MHz": 1.57}, "C": {"Vzz_1e21_V_per_m2": -0.36, "asymmetry": 0.69}}}, "structure": {"cell": {"a": 3.247, "b": 10.867, "c": 8.532}, "sites": [["Nb", "4c", 0, 0.0462, 0.25], ["Nb", "8f", 0, 0.3687, 0.0468], ["Al", "4c", 0, 0.7453, 0.25], ["C", "4a", 0, 0, 0]], "relaxed_in": "r²SCAN", "starting_structure": "a calculated one from the Alexandria database"}, "ground_state": {"method": "r²SCAN", "program": "dft", "energy_above_hull_meV_per_atom": 5, "magnetic_order": "none"}, "notes_on_the_results": {"notes": ["By Löwdin's projections, Al's p orbital along the axis of Vzz holds 0.89 electrons, and the two across it 0.77 each on average. These counts move charge from anions to cations, so they compare only between sites with like neighbours, and to about 0.03 electron. In our tests an imbalance of under 0.2 electron followed the gradient poorly.", "At Nb1, Nb2 and C, a coarser mesh of k-points may change the gradient by up to a quarter, or by 0.04 × 10²¹ V/m² where it is small.", "Where the asymmetry is near 1, Vzz's sign and axis say little."]}, "run_times": {"this_property": ["r²SCAN single point with electric field gradients, 2 runs (10 atoms): 10 s (1,280 k-points) and 11 s (2,880 k-points) on 16 vCPUs (AMD EPYC).", "r²SCAN single point (10 atoms, 600 k-points): 19 s on 4 vCPUs (AMD EPYC).", "Together these used 6.9 vCPU-minutes."]}}